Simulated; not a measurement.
{"formula": "BaNi(PO4)2", "space_group": "P-3", "property": "magnetic ground state among collinear orders", "method": {"name": "r²SCAN+U (U = 2.4 eV on Ni)", "program": "dft", "known_error": "On oxides and halides with a U in our tests, it told rightly whether a magnet has a net moment or is an antiferromagnet in 158 of 184, missed measured ordered moments by 0.3 μB on average, and gave an order to 10 of 11 that really have none. Its competing phases and elements may have used any of our builds. Put on one zero, their energies agreed within 0.13 meV per atom in nine of ten, but about one magnetic run in fifty ended in another state."}, "notes": ["In a compound of low-spin Fe, Co or Ni without moments, the gap in r²SCAN+U can be too wide as well as too narrow."], "caution": "Some of these results are doubtful; see the notes after them.", "values": {"magnetic_order": "none", "kind_of_order_is_decided_in_this_method": false, "net_moment_μB_per_formula_unit": 0.0}, "structure": {"cell": {"a": 4.729, "c": 7.613}, "sites": [["Ba", "1a", 0, 0, 0], ["Ni", "1b", 0, 0, 0.5], ["P", "2d", "1/3", "2/3", 0.2959], ["O", "2d", "1/3", "2/3", 0.0956], ["O", "6g", 0.0427, 0.3326, 0.3522]], "relaxed_in": "r²SCAN+U (U = 2.4 eV on Ni)", "starting_structure": "a calculated one from the Alexandria database"}, "ground_state": {"method": "r²SCAN+U", "program": "dft", "energy_above_hull_meV_per_atom": 119}, "notes_on_the_results": {"notes": ["A rougher run with a net moment of 2 μB held in the primitive cell lay 105 meV per atom lower, so a state with moments probably lies lower. In the run that had moments, the largest on an atom was 1.75 μB.", "This is the lowest state found from 12 collinear starts. With the two compared states relaxed and with the full k-points, this state lies 782 meV per Ni below parallel spins."]}}